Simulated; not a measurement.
{"formula": "Au2(SeO3)2(SeO4)", "space_group": "Cmc2_1", "property": "point defect", "of": {"defect": "O vacancy", "site": ["O", "4a", 0, 0.2897, 0.8111]}, "method": {"name": "r²SCAN+rVV10 supercell at one k-point, searched from several starting structures in PBEsol, corrected for its size, and set against HSE06's band edges", "program": "VASP 6.6.1, with our DFT code for the band edges and the permittivity, and pydefect 0.10.1 for the correction", "known_error": "Seven anion vacancies' levels were 0.6 eV from measured ones on average; formation energies were 0.5 eV off for Schottky and Frenkel pairs, nearly all in halides, and a like calculation of neutral oxygen vacancies was 0.8 eV off."}, "notes": ["The remaining notes are on the crystal's structure and ground state.", "In our tests on compounds of Rh, Ir, Pd, Pt or Au with oxygen or a halogen, the gap in r²SCAN+rVV10 was typically 30 to 50% narrower than HSE06's, which may itself be too wide."], "caution": "Some of these results are doubtful; see the notes after them.", "values": {"host_band_gap_eV": 2.67, "stable_charges": [2, 0], "further_charges_may_be_stable": true, "transition_levels": [{"charges": "+2/0", "above_valence_band_eV": 0.58, "below_conduction_band_eV": 2.09}], "formation_energy_with_fermi_level_at_valence_band_top_eV": {"+2": -0.74, "0": 0.42}, "formation_energy_with_fermi_level_in_mid_gap_eV": 0.42, "growth_for_these_energies": {"chemical_potentials_from_elements_at_0_K_eV": {"O": 0.0}}}, "structure": {"cell": {"a": 16.738, "b": 6.293, "c": 8.269}, "sites": [["Au", "8b", 0.1597, 0.0324, 0], ["Se", "4a", 0, 0.1351, 0.6558], ["Se", "8b", 0.1605, 0.4587, 0.3785], ["O", "4a", 0, 0.2349, 0.476], ["O", "4a", 0, 0.2897, 0.8111], ["O", "8b", 0.0793, 0.0362, 0.1783], ["O", "8b", 0.1533, 0.3461, 0.0219], ["O", "8b", 0.1698, 0.2776, 0.535], ["O", "8b", 0.2402, 0.0287, 0.8212]], "relaxed_in": "r²SCAN+rVV10", "starting_structure": "a measured one from the Crystallography Open Database"}, "ground_state": {"method": "r²SCAN+rVV10", "program": "our DFT code", "energy_above_hull_meV_per_atom": 8, "magnetic_order": "none"}, "notes_on_the_results": {"notes": ["Charges from +2 to 0 were calculated, in a supercell of 90 atoms whose images lie 10.4 Å apart. There, at one mean-value k-point, away from Γ, VASP relaxed about 13 defect structures with PBEsol, and then, with r²SCAN+rVV10, the best at each charge that the defect held. A relaxation stops, often at its first step in the second functional, once it is predicted to gain under 4 meV more in the first or 8 meV in the second, and that gain is counted. One that runs out of steps may have up to 50 meV left. The size correction (after Kumagai and Oba) uses a static permittivity of 4.3 to 8.4 by axis. Of three sites it is on the one that is lowest at a charge of +2, by 0.76 and 0.87 eV in PBEsol. Its other charges were started only there, and on another site its levels may differ. Of the six sites that O has, only three were calculated.", "Aligned by the mean electrostatic potential, HSE06's valence-band top lies 0.86 eV below r²SCAN+rVV10's, and its conduction-band bottom 0.47 eV above r²SCAN+rVV10's, whose gap is 1.34 eV with the supercell's settings. These values leave out spin–orbit coupling, which widens the ground state's gap by 0.08 eV. Unless it is said below, a deep level stays put while those edges move, so its depth changes by that edge's shift.", "The level (+2/0) takes more than one electron at once (negative U), and there the charge +1 lies 0.89 eV higher with its electron self-trapped (and its self-interaction taken out).", "At a charge of +2, one O atom nearby moves 1.2 Å, and then has 1 Se at 1.60 Å, while one other O atom moves 1.1 Å towards the site. At a charge of 0, its nearest Se (at first 1.61 Å away) moves about 0.2 Å inwards.", "By these energies the crystal can't form from O₂ at 1000 K and 1 bar (−1.10 eV for O), so, of the growths that its competing phases allow, the one that needs the least of that gas is taken, whether or not it is the best. These energies put the crystal 4 meV per atom above its competing phases of other formulas, which is within the functional's error, so it is taken as level with them, which narrows the chemical potentials' range or fixes them.", "No run was made at a negative charge, since the search stops where PBEsol shows no level of the defect's own for more electrons, so such a state isn't ruled out.", "Where this defect's charge is +2 or +1, an atom has left its site, or a carrier lies some way off, so the defect has no clear centre. The size correction's point charge is then put at whichever of several places, among the defect's parts, makes the correction largest. One point charge describes so extended a defect only roughly, so those energies and their levels are less sure.", "These further numbers aren't settled. The distortion that traps the electron costs 0.51 eV, so that its light would peak at 0.96 eV.", "With the Fermi level at the valence-band top, the formation energy is 0.73 eV at a charge of +1. By these runs that charge is never stable.", "With the Fermi level less than 0.37 eV above the valence-band top its energy is below zero, so it would form until it had pushed the Fermi level back.", "The level (+2/0) lies inside r²SCAN's own valence band, and would leave the gap if it moved with that edge to HSE06's. Only the nearest neighbours are listed, so longer bonds may be left out. HSE06 often makes so wide a gap too narrow, by a few tenths of an eV or, in the widest, by over 2 eV, so levels may lie further from one edge or both than is given, and one just inside the true gap may be missed. The edges' error also passes into the formation energies of charged states, and of those with a shallow or localised carrier.", "At +2 the search also started with the cation that has lost its O bonded to another anion nearby. The sites were compared without such starts, which only the reported one had. A lower form that none of the starts leads to isn't ruled out."]}, "run_times": {"this_property": ["Our DFT code, r²SCAN single point (30 atoms, 24 k-points): 29 s on 4 vCPUs (AMD EPYC).", "Our DFT code, r²SCAN single point (30 atoms, 96 k-points): 18 s on 16 vCPUs (AMD EPYC).", "Our DFT code, r²SCAN single point with band energies (30 atoms, 24 k-points, bands at 49 k-points): 26 s on 16 vCPUs (AMD EPYC).", "Our DFT code, r²SCAN single point with band energies, 2 runs (30 atoms): 30 s (24 k-points, bands at 8 k-points) and 31 s (48 k-points, bands at 4 k-points) on 4 vCPUs.", "Our DFT code, HSE06 single point (30 atoms, 48 k-points): 2.3 min on 32 vCPUs (AMD EPYC).", "Our DFT code, r²SCAN DFPT Γ-point phonons, permittivity and Born charges with their ground state (30 atoms, 48 k-points, further k-points of its own for the field's response): 12 s on one H100 GPU.", "pydefect, finite-size charge corrections, 16 runs: 2 to 7 s each on 4 vCPUs, summing to 64 s.", "Its runs, timed or not, include those on the perfect crystal, and any on an element, but not those behind its hull of competing phases."]}}